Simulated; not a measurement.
{"formula": "La2Pt6Si", "space_group": "C2/m", "property": "orbital make-up of the electronic states", "method": {"name": "r²SCAN, with Löwdin's projections of the states", "program": "our DFT code", "known_error": "In our tests on 61 crystals, our DFT code and VASP agreed within 0.05 eV on a centre and 1 point on a share nine times in ten, but another choice of orbitals often changes a share by 10 to 60% of itself, and typically moves a centre by 0.1 eV, or by 0.3 for an early metal's d and 0.7 for a metal's p."}, "notes": ["Our DFT code projects the states on free atoms' orbitals, made orthogonal by Löwdin's method, and our own script averages over energy, so counts and shares are approximate.", "A shell's centre is the mean energy of the middle 80% of its filled states, over all its element's atoms, and its marks are the means around their 10% and 90% points. Its count includes its share of the bonds, so a formally empty shell has one too.", "Energies are from the Fermi level, and states are counted down to −12 eV, or −17 for La 5d and Si 3p. A shell may have gaps between its marks, so its centre is a mean and needn't be a level. Weight in a distant band can pull a mark far out, and the centre too.", "Densities of states are of both spins, and are converged to about 5%, except beside narrow peaks and in dips. Those at the Fermi level are averaged over about 0.1 eV, so beside a steep edge they take in its tail.", "The rest of the states lies in shells that aren't named, such as most elements' outer s, or in no orbital, as between the atoms. Most metals' empty p shells aren't projected on, so their neighbours' counts and shares take in part of that weight.", "The d shell of La is wide enough to take in part of the neighbours' states, so its weight in the filled states and at the Fermi level can be too high.", "The f shell of La is empty in the free atom, so its count is mixed in from other states, and its weight in the filled states and at the Fermi level depends much on the projection.", "These states are calculated without spin–orbit coupling, which would split Pt 5d."], "structure": {"cell": {"a": 9.865, "b": 5.707, "c": 6.207, "beta": 104.54}, "sites": [["La", "4i", 0.3607, 0, 0.1573], ["Pt", "4i", 0.1183, 0, 0.6997], ["Pt", "8j", 0.1365, 0.2518, 0.3065], ["Si", "2a", 0, 0, 0]], "relaxed_in": "r²SCAN", "starting_structure": "a calculated one from the Alexandria database"}, "values": {"filled_shells": {"La 5d": {"electrons_per_atom": 2.1, "centre_eV": -3.56, "lower_mark_eV": -6.5, "upper_mark_eV": -0.9}, "La 4f": {"electrons_per_atom": 0.2, "centre_eV": -2.78, "lower_mark_eV": -5.0, "upper_mark_eV": -0.9}, "Pt 5d": {"electrons_per_atom": 9.0, "centre_eV": -3.48, "lower_mark_eV": -5.5, "upper_mark_eV": -1.6}, "Si 3p": {"electrons_per_atom": 2.7, "centre_eV": -4.68, "lower_mark_eV": -7.2, "upper_mark_eV": -1.1}}, "states_at_the_fermi_level_per_eV_per_atom": 0.38, "mean_states_per_eV_per_atom_in_ranges_from_the_fermi_level": {"−1.5 to 0 eV": 0.46, "−0.3 to 0 eV": 0.41, "0 to 0.3 eV": 0.33, "0 to 1.5 eV": 0.44}, "shares_at_the_fermi_level_percent": {"Pt 5d": 38, "La 5d": 19, "Si 3p": 11, "La 4f": 3, "the rest": 30}, "states_at_the_fermi_level_per_eV_per_atom_of_its_element": {"La 5d": 0.32, "La 4f": 0.044, "Pt 5d": 0.21, "Si 3p": 0.36}}, "ground_state": {"method": "r²SCAN", "program": "our DFT code", "energy_above_hull_meV_per_atom": 43, "magnetic_order": "none"}, "notes_on_the_results": {"notes": ["Within 1.5 eV of the Fermi level the density of states, per eV and atom and averaged over about 0.1 eV, is highest (1.16) at the lower end of that range. Within 1.5 eV of the Fermi level it is lowest (0.28) at −0.80 eV."]}, "run_times": {"this_property": ["Our DFT code, r²SCAN single point with density of states (9 atoms, 294 k-points, 2,156-point k-mesh for the density of states): 34 s on 16 vCPUs (AMD EPYC)."]}}